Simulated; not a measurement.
{"formula": "Hf3RuAl3Ge2", "space_group": "P-62m", "property": "Bader charges", "method": {"name": "r²SCAN, with Bader's analysis of the density", "program": "our DFT code", "known_error": "In our tests on over 100 crystals, our DFT code's and VASP's mean charges of an element differed by 0.01 e in the median, and by about 0.3 e at most, in perchlorates, where our DFT code's match a calculation with all the electrons."}, "notes": ["A Bader charge is not an oxidation state: in a salt it's usually smaller, and in an alloy it also counts how the atoms share the space.", "Our own script averages the atoms' charges, and gives any maximum of the density on a bond between two like atoms of a non-metal or metalloid to those atoms.", "Electrons between the atoms, as in an electride, count as an atom's unless the density has a maximum there.", "The values leave out spin–orbit coupling."], "caution": "The crystal's structure or ground state is in some doubt; see the notes after the results.", "values": {"mean_charges_e": {"Hf": 1.42, "Ru": -4.03, "Al": 1.53, "Ge": -2.41}, "mean_basin_volumes_Å3": {"Hf": 15.1, "Ru": 31.2, "Al": 8.1, "Ge": 25.7}}, "structure": {"cell": {"a": 6.604, "c": 4.032}, "sites": [["Hf", "3f", 0.4171, 0, 0], ["Ru", "1a", 0, 0, 0], ["Al", "3g", 0.7645, 0, 0.5], ["Ge", "2d", "1/3", "2/3", 0.5]], "relaxed_in": "r²SCAN", "starting_structure": "a calculated one from the Alexandria database"}, "ground_state": {"method": "r²SCAN", "program": "our DFT code", "energy_above_hull_meV_per_atom": 74, "magnetic_order": "ferromagnetic", "kind_of_order_is_decided_in_this_method": false}, "notes_on_the_results": {"notes": ["The remaining notes are on the crystal's structure and ground state.", "The magnetic order is undecided, since the lowest states are too close to rank with confidence. DFT often gives a metal weak moments that the real one lacks, so this one's may not be real."]}, "run_times": {"this_property": ["Our DFT code, r²SCAN single point with Bader charges (9 atoms, 768 k-points, spin-polarised): 2.3 min on 4 vCPUs (Intel Xeon)."]}}